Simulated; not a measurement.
{"formula": "Ba3Zn2As2P2", "space_group": "C2/m", "property": "optical response and colour of a metal", "method": {"name": "r²SCAN+rVV10", "program": "dft", "known_error": "In our tests on 21 metals, its reflectance near 633 nm missed the measured one by 4 percentage points in the median, but by 19 to 28 in copper, TiN and AuAl₂, and in an earlier test by 38 in VN."}, "notes": ["The spectrum is that of independent particles, without local fields or spin–orbit coupling. The free electrons' damping isn't calculated, but taken as 0.1 eV. The transitions between bands are smeared by 0.1 eV, and their lifetimes, which would smooth peaks and dips, are left out.", "A reflectance is a flat surface's at normal incidence, and the colour is that of its mirror reflection in daylight. They and ε are means over polarisations. The film is free-standing and has that mean ε, and the sunlight is AM1.5G. The sphere is far smaller than the wavelength, and a value for a range is a mean over photon energy."], "caution": "Some of these results are doubtful; see the notes after them.", "values": {"unscreened_plasma_energy_of_free_electrons_eV": null, "polarisation_of_plasmon_and_onset": "none, as they are those of the mean ε", "lowest_plasmon_eV": null, "interband_onset_eV": null, "reflectance_percent": {"450 nm": 40, "550 nm": 38, "633 nm": 35, "650 nm": 34}, "permittivity_at_633_nm": {"ε1": 15, "ε2": 3.5}, "interband_ε2": {"0.5 eV": 0.46, "0.75 eV": 0.6, "1 eV": 0.76, "1.25 eV": 1.7, "1.5 eV": 1.9, "2 eV": 4.0, "3 eV": 11, "5 eV": 9.4}, "colour_CIELAB": {"L*": 68, "a*": -1, "b*": -3, "C*": 3}, "sunlight_absorbed_by_an_opaque_piece_percent": 67, "daylight_through_a_10_nm_film_percent": 41, "width_of_hyperbolic_range_eV": 0.14, "absorption_of_a_small_sphere_in_water_um2_per_um3": {"400 to 700 nm": 6.6, "700 to 1350 nm": 1.1}, "mean_interband_ε2_from_800_to_2500_nm": 1.1}, "structure": {"cell": {"a": 16.583, "b": 4.376, "c": 7.183, "beta": 113.22}, "sites": [["Ba", "2a", 0, 0, 0], ["Ba", "4i", 0.1473, 0, 0.5812], ["Zn", "4i", 0.3264, 0, 0.0355], ["As", "4i", 0.4881, 0, 0.3199], ["P", "4i", 0.2063, 0, 0.1562]], "relaxed_in": "r²SCAN+rVV10", "starting_structure": "a calculated one, made by putting other elements into a structure from the Materials Project or the Crystallography Open Database and relaxing it with the learned potential PET-OMat"}, "ground_state": {"method": "r²SCAN+rVV10", "program": "dft", "energy_above_hull_meV_per_atom": 27, "magnetic_order": "none"}, "notes_on_the_results": {"notes": ["In this method it is a semimetal, whose few free carriers depend on how the Fermi level is smeared. Their plasma energy comes out about 1.0 eV (1.3 along c, 1.2 along b and 0.2 perpendicular to the bc plane), which is too rough to count as a value, and the plasmon gets none either.", "Up to 8 eV, the mean ε₂ of the transitions between bands has a local peak of 13 at 4.1 eV. It is already over 1 at 0.3 eV, the lowest energy that is looked at, so no onset is given. But it falls under 1 higher up. Counting only energies below 5 eV, it stays there longest from 0.35 eV, and that stretch ends at 1.06 eV.", "At 633 nm, depending on the polarisation, the reflectance runs from 32 to 39%, a contrast of 7 points.", "The absorption of a small sphere of it in water has no strong, clear peak between 0.5 and 5 eV, but rises to 52 μm² per μm³ by 5 eV. The sphere's plasmon needs ε₁ near −3.5 and a small ε₂.", "From 0.3 eV, the lowest energy that is looked at, to 0.44 eV the crystal is hyperbolic: ε₁ is negative for one polarisation and positive for another, and in both larger in size than ε₂. The loss matters least at 0.32 eV, where ε is −15 + 6.1i along c and 11 + 0.22i perpendicular to the bc plane. Its upper end is set by the negative ε₁, and just beyond it ε is −1.9 + 2.2i at 4° from c.", "The remaining notes are on the crystal's structure and ground state.", "The ground state's bands, in r²SCAN+rVV10, touch or overlap only slightly, and that functional can close a real gap."]}, "run_times": {"this_property": ["r²SCAN+rVV10 single point with independent-particle optics (9 atoms, 135 k-points, 129 bands, k·p interpolation between the k-points): 64 s on 4 vCPUs (AMD EPYC)."]}}